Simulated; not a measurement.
{"formula": "Lu2CCl2", "space_group": "R-3m", "property": "electric field gradients and quadrupole couplings", "method": {"name": "r²SCAN+rVV10", "program": "dft", "known_error": "In our tests on 74 crystals, 83 quadrupole couplings of various elements lay typically 10% from the measured ones, and within 25% four times in five, though small ones can be far off."}, "notes": ["The gradients are for atoms at rest. Vzz is the tensor's principal value of largest size. A coupling is the size of eQVzz/h, for the isotope's tabulated quadrupole moment Q (Stone, IAEA, INDC(NDS)-0833, 2021).", "Spin–orbit coupling is left out, which can move the gradients at and beside Lu. In our tests it moved some heavy elements' by next to nothing, and Bi's in Bi₂Se₃ by over half.", "The remaining notes are on the crystal's structure and ground state.", "The gap in r²SCAN+rVV10 is typically 20 to 30% too narrow, by our tests."], "structure": {"cell": {"a": 3.577, "c": 27.098}, "sites": [["Lu", "6c", 0, 0, 0.3809], ["C", "3a", 0, 0, 0], ["Cl", "6c", 0, 0, 0.2223]], "relaxed_in": "r²SCAN+rVV10", "starting_structure": "a calculated one from the Materials Project"}, "values": {"sites": {"Lu": {"Vzz_1e21_V_per_m2": 3.19, "asymmetry": 0.0, "isotope": "175Lu", "quadrupole_coupling_size_MHz": 269, "highest_NQR_line_MHz": 57.7}, "C": {"Vzz_1e21_V_per_m2": 0.136, "asymmetry": 0.0}, "Cl": {"Vzz_1e21_V_per_m2": 0.74, "asymmetry": 0.0, "Vzz_axis": "along c", "isotope": "35Cl", "quadrupole_coupling_size_MHz": 1.47, "highest_NQR_line_MHz": 0.735}}}, "ground_state": {"method": "r²SCAN+rVV10", "program": "dft", "energy_above_hull_meV_per_atom": 0, "magnetic_order": "none"}, "notes_on_the_results": {"notes": ["By Löwdin's projections, Cl's p orbital along the axis of Vzz holds 1.79 electrons, and the two across it 1.79 each on average. These counts move charge from anions to cations, so they compare only between sites with like neighbours, and to about 0.03 electron. In our tests an imbalance of under 0.2 electron followed the gradient poorly."]}, "run_times": {"this_property": ["r²SCAN+rVV10 single point with electric field gradients (5 atoms, 432 k-points): 10 s on 4 vCPUs (AMD EPYC).", "r²SCAN+rVV10 single point (5 atoms, 432 k-points): 11 s on 4 vCPUs (AMD EPYC).", "Together these used 84 vCPU-seconds."]}}